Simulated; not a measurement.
{"formula": "Hg2SnSiAs4", "space_group": "I-4", "property": "Seebeck coefficient against doping and temperature", "of": {"carriers": "electrons"}, "method": {"name": "Boltzmann equation at a constant relaxation time, on HSE06's bands with spin–orbit coupling, as our own script fitted them to its levels and r²SCAN's", "program": "The DFT code and BoltzTraP2 26.3.1", "known_error": "In our tests on five undoped semimetals at 300 K, it had the wrong sign in two, and missed the measured coefficients by 8 to 79 μV/K, while it gave another, Fe₂VAl, a false gap of about 1 eV. In later tests with the DFT code on ScAs and WSi₂, whose bands overlap by over 1 eV, it had the right signs, and missed their small coefficients by up to 7 μV/K. In our tests on 16 doped crystals with gaps under 1 eV in r²SCAN, it missed 66 measured coefficients by 20 μV/K in the median, and nine in ten by under 70."}, "notes": ["BoltzTraP2 interpolated the bands from 446 k-points that symmetry leaves distinct, and misses further points near the edges by about 3 meV.", "The undoped values hang on the gap, and the coefficient above all on the assumption that electrons and holes have the same relaxation time.", "Each mass is that of one parabolic band with as many electrons and the same conductivity or Seebeck coefficient. Those are of the electrons alone, and count the undoped crystal's own among them.", "The values without an axis are for grains of all orientations side by side.", "While one sign of carrier conducts, the coefficient depends on how the relaxation time changes with energy, and not on its length. The second set of values has scattering in proportion to the density of states, which in doped crystals missed measurements by more, nearly always falling short, and sometimes had the wrong sign.", "Doping only moves the Fermi level in the static crystal's bands, which is crude at 10²¹ per cm³. Phonon drag and polarons are left out, and whether the crystal can be so doped or so heated isn't calculated."], "caution": "Some of these results are doubtful; see the notes after them.", "values": {"seebeck_coefficient_microvolt_per_K": null}, "structure": {"cell": {"a": 5.995, "c": 11.52}, "sites": [["Hg", "2a", 0, 0, 0], ["Hg", "2c", 0, 0.5, 0.25], ["Sn", "2b", 0, 0, 0.5], ["Si", "2d", 0, 0.5, 0.75], ["As", "8g", 0.2289, 0.2697, 0.6332]], "relaxed_in": "r²SCAN+rVV10", "starting_structure": "a calculated one from the Open Quantum Materials Database"}, "ground_state": {"method": "r²SCAN+rVV10", "program": "dft", "energy_above_hull_meV_per_atom": 31, "magnetic_order": "none"}, "notes_on_the_results": {"notes": ["The fit to HSE06's levels misses by more than our check allows. So the figures are only a guide, and aren't counted as this crystal's values.", "The bands are r²SCAN's, corrected by a fit to HSE06's own levels at 65 k-points. Near the edges the fit misses a point that is left out of it by about 48 meV, on average.", "The bands have a gap of 0.02 eV, against a gap of 0.02 eV in r²SCAN with spin–orbit coupling. A narrow gap or an overlap can change much with the method, and these results with it. HSE06 was made self-consistent on a thin k-mesh, which can widen a narrow gap by about 0.05 eV.", "Within 0.3 eV of their bottom, the conduction bands have minima at Γ (one valley). Near the valence band's top the fit misses one of HSE06's own levels by 234 meV.", "If the real crystal has a gap, even HSE06 may leave it too narrow or closed, since the structure was relaxed without one, which can move the bonds that set it.", "The undoped crystal's own electrons and holes change the coefficient by 10 μV/K or more up to 10¹⁸ per cm³ at 600 K and up to 10¹⁹ at 900 K, and the second set's often at heavier doping and lower temperature too. Those values hang on the gap, and on giving electrons and holes the same relaxation time.", "A null Seebeck coefficient at one doping is where the Fermi level would lie over 0.5 eV beyond the gap, which wasn't calculated.", "The highest power factor is sought among the dopings of 10¹⁷ to 10²¹ per cm³ that give the coefficient the carriers' own sign, and leave the Fermi level within 0.5 eV of the gap. At 900 K it is still rising at one of those limits. At 300, 600 and 900 K its coefficient is under 100 μV/K in size, so the carriers' own conduction of heat would leave a poor thermoelectric.", "The remaining notes are on the crystal's structure and ground state.", "The ground state's bands, in r²SCAN+rVV10, touch or overlap only slightly, and that functional can close a real gap."]}, "run_times": {"this_property": ["r²SCAN single point (8 atoms, 4×4×4 k-mesh): 13 s on 4 vCPUs (Intel Xeon Platinum 8488C).", "r²SCAN single point (8 atoms, 200 k-points): 16 s on 4 vCPUs (AMD EPYC).", "r²SCAN single point with band energies, 4 runs (8 atoms, 128 k-points): from 16 s (bands at 18 k-points) to 37 s (bands at 97 k-points) on 4 vCPUs (AMD EPYC), summing to 94 s.", "r²SCAN single point with band energies (8 atoms, 128 k-points, bands at 543 k-points): 25 s on 16 vCPUs (AMD EPYC).", "r²SCAN+SOC single point with band energies, 8 runs (8 atoms, 5×5×5 k-mesh): from 8 s (bands at 5 k-points) to 40 s (bands at 107 k-points) on 16 vCPUs (AMD EPYC), summing to 3.2 min.", "Gaussian-process model of a hybrid's correction to the bands, 5 runs: 1 to 2 s each on 4 vCPUs (Intel Xeon), summing to 8 s.", "HSE06+SOC single point with band energies, 4 runs (8 atoms, 16 k-points, light settings): from 1.7 min to 2.3 min (both of those: bands at 14 k-points) on 16 vCPUs (AMD EPYC), summing to 8.5 min.", "BoltzTraP2, band interpolation and Boltzmann transport (8 atoms, 8 bands, 446 irreducible k-points): 13 s on 4 vCPUs (Intel Xeon).", "BoltzTraP2, band interpolation and search for valleys (8 atoms, 8 bands, 446 irreducible k-points): 12 s on 4 vCPUs (Intel Xeon).", "Together these used 3.4 vCPU-hours."]}}